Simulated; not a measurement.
{"formula": "Rb2PtI4", "space_group": "I4/mmm", "property": "Bader charges", "method": {"name": "r²SCAN+rVV10, with Bader's analysis of the density", "program": "our DFT code", "known_error": "In our tests on over 100 crystals, our DFT code's and VASP's mean charges of an element differed by 0.01 e in the median, and by about 0.3 e at most, in perchlorates, where our DFT code's match a calculation with all the electrons."}, "notes": ["A Bader charge is not an oxidation state: in a salt it's usually smaller, and in an alloy it also counts how the atoms share the space.", "Our own script averages the atoms' charges, and gives any maximum of the density on a bond between two like atoms of a non-metal or metalloid to those atoms.", "The values leave out spin–orbit coupling.", "The remaining notes are on the crystal's structure and ground state.", "In our tests on compounds of Rh, Ir, Pd, Pt or Au with oxygen or a halogen, the gap in r²SCAN+rVV10 was typically 30 to 50% narrower than HSE06's, which may itself be too wide.", "With spin–orbit coupling a gap in r²SCAN+rVV10 is usually too narrow, so it needn't be nearer the real one than the gap without."], "values": {"mean_charges_e": {"Rb": 0.83, "Pt": -0.04, "I": -0.41}, "mean_basin_volumes_Å3": {"Rb": 29.2, "Pt": 29.3, "I": 49.2}}, "structure": {"cell": {"a": 8.027, "c": 9.54}, "sites": [["Rb", "4d", 0, 0.5, 0.25], ["Pt", "2a", 0, 0, 0], ["I", "8h", 0.2316, 0.2316, 0]], "relaxed_in": "r²SCAN+rVV10", "starting_structure": "a calculated one from the Alexandria database"}, "ground_state": {"method": "r²SCAN+rVV10", "program": "our DFT code", "energy_above_hull_meV_per_atom": 46, "magnetic_order": "none"}, "notes_on_the_results": {"notes": ["The basins leave out 7% of the cell, where the density is under 0.001 electrons per bohr³."]}, "run_times": {"this_property": ["Our DFT code, r²SCAN+rVV10 single point with Bader charges (7 atoms, 5×5×5 k-mesh): 49 s on 4 vCPUs (Intel Xeon)."]}}